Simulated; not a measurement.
{"formula": "In6IrO12", "space_group": "R-3", "property": "surface energy and band edges", "of": {"face": "(2 1 -3 4)", "termination": "O, with In6IrO10 at 0.41 Å beneath it as cut"}, "method": {"name": "r²SCAN on a slab, with HSE06 for the band edges that are marked so", "program": "dft", "known_error": "Magnets with a gap are untested, and on ten faces of other crystals ionisation energies were on average 0.8 eV too low in r²SCAN and 0.4 eV off in HSE06, and up to 1.7 and 1.1 too low."}, "notes": ["The slab was started in the crystal's magnetic order, and no other was tried at the face.", "The band edges are the crystal's own, and leave out the face's states in the gap.", "The moments are sizes, for each element's outermost atoms, however deep those lie. Each is within a sphere whose radius is about 0.4 of its atom's shortest bond, so a change in that bond at the face changes the value by that alone.", "The cut breaks 15.6 In–O (2.07 to 2.28 Å) and 1.6 Ir–O (1.93 Å) bonds per nm², besides 1.6 In–O (2.70 Å) contacts, for the two new faces together.", "The slab's atoms weren't shaken in DFT, so any distortion that orders the orbitals at the face may have been missed. In our tests with a U on six faces whose ions have a choice of orbitals, shaking lowered two surface energies, by 12 and 23%.", "The slab is bare and stoichiometric. A learned potential (PET-OMat) chose its cut and starting positions, from which r²SCAN relaxed it, with its middle held. A reconstruction may have been missed.", "The remaining notes are on the crystal's structure and ground state.", "With spin–orbit coupling a gap in r²SCAN is usually too narrow, so it needn't be nearer the real one than the gap without.", "The magnetic orders were compared without spin–orbit coupling, which is strong on Ir, and can change which is lowest.", "r²SCAN can choose the wrong magnetic order, or give one to a crystal that really has none."], "caution": "Some of these results are doubtful; see the notes after them.", "values": {"surface_energy_J_per_m2": 1.26, "ionisation_energy_eV": 6.31, "electron_affinity_eV": 5.47, "ionisation_energy_hse06_eV": 7.17, "electron_affinity_hse06_eV": 5.28, "gap_at_face_eV": 0.52, "filled_surface_states_above_valence_top_eV": 0.33, "tensile_surface_stress_averaged_over_directions_N_per_m": 0.8, "outer_atoms_move_out_from_slab_middle_A": {"O": -0.22}, "moment_within_spheres_of_topmost_atoms_μB": {"Ir": 0.27}, "their_moment_within_spheres_in_the_crystal_μB": {"Ir": 1.14}}, "structure": {"cell": {"a": 9.476, "c": 8.977}, "sites": [["In", "18f", 0.0367, 0.2514, 0.6458], ["Ir", "3a", 0, 0, 0], ["O", "18f", 0.0224, 0.2201, 0.3956], ["O", "18f", 0.0252, 0.1834, 0.8849]], "relaxed_in": "r²SCAN", "starting_structure": "a calculated one from the Alexandria database", "slab": {"atoms": 190, "thickness_A": 18.2, "surface_cell": {"a": 6.24, "b": 20.61, "gamma": 95.4}}}, "ground_state": {"method": "r²SCAN", "program": "dft", "energy_above_hull_meV_per_atom": 22, "magnetic_order": "antiferromagnetic"}, "notes_on_the_results": {"notes": ["Relaxing moves O atoms by up to 1.8 Å, so the values are of a face that has rearranged, and may no longer end as it was cut.", "The values leave out spin–orbit coupling, which takes the crystal's gap from 0.85 to 0.68 eV, and can move both band edges.", "Another cut of this face, which the learned potential puts about as low or lower, wasn't calculated to the end or failed a check.", "The remaining notes are on the crystal's structure and ground state.", "The ground state's band edges weren't searched for again with spin–orbit coupling, so its gap with that may be too wide.", "Without a U, the gap in r²SCAN of a compound with moments on an open d shell can be several times too narrow."]}, "run_times": {"this_property": ["The learned potential PET-OMat, first guess at the structure, which DFT may not use (38 atoms): 9 s on 4 vCPUs (AMD EPYC).", "The learned potential PET-OMat, screening and relaxations of candidate slabs, 5 runs: from 7 s (at most 96 atoms) to 16 min (at most 200 atoms, 8 faces) on 16 vCPUs (AMD EPYC), summing to 28 min.", "r²SCAN relaxation in a fixed cell, 8 runs (spin-polarised, cell with vacuum): from 1.8 min (76 atoms, 9 k-points, 6 steps) to 11 min (190 atoms, 8 k-points, 6 steps) on 16 vCPUs (AMD EPYC), summing to 56 min.", "r²SCAN relaxation in a fixed cell (190 atoms, 12 k-points, spin-polarised, cell with vacuum, 7 steps): 14 min on 32 vCPUs (AMD EPYC).", "r²SCAN single point, 12 runs (spin-polarised): from 33 s (76 atoms, 4 k-points, cell with vacuum) to 13 min (114 atoms, 27 k-points, cell with vacuum) on 16 vCPUs, summing to 46 min.", "r²SCAN single point (190 atoms, 27 k-points, spin-polarised, cell with vacuum): 21 min on 32 vCPUs (Intel Xeon).", "r²SCAN single point, 2 runs (38 atoms, 72 k-points, spin-polarised): 4 s each on one H100 GPU.", "r²SCAN single point with band energies, 5 runs (spin-polarised): from 12 s (38 atoms, 18 k-points, bands at 1 k-point) to 15 min (190 atoms, 10 k-points, bands at 11 k-points, cell with vacuum) on 16 vCPUs (AMD EPYC), summing to 32 min.", "r²SCAN single point with band energies (190 atoms, 27 k-points, bands at 11 k-points, spin-polarised, cell with vacuum): 22 min on 32 vCPUs (Intel Xeon).", "HSE06 single point with band energies (38 atoms, 18 k-points, bands at 4 k-points, spin-polarised): 72 s on 32 vCPUs (AMD EPYC).", "HSE06 single point, 3 runs (spin-polarised, cell with vacuum): from 4.4 min (76 atoms, 4 k-points) to 24 min (114 atoms, 4 k-points) on 16 vCPUs (AMD EPYC), summing to 39 min.", "Together these used 85 vCPU-hours and 8 s of an H100.", "These runs were for 4 cuts of its faces together."]}}